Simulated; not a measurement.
{"formula": "MgTaSn", "space_group": "P4/nmm", "property": "plasma frequency and Fermi velocity", "method": {"name": "r²SCAN", "program": "The DFT code and BoltzTraP2 26.3.1", "known_error": "In our tests on 28 metals, its plasma frequencies missed the measured ones by 13% in the median and were mostly too high, most of all in the magnets Fe and FeSn, at 1.7 and 2.6 times the measured."}, "notes": ["BoltzTraP2 interpolated the bands from 160 irreducible k-points. The sums over the Fermi surface are at 300 K, without spin–orbit coupling. The plasma frequency is Drude's, unscreened. All electrons are taken to have one mean free path λ, which isn't calculated. Correlations that make electrons heavier are left out.", "The remaining notes are on the crystal's structure and ground state.", "r²SCAN puts grey tin, the reference for Sn, about 0.1 eV per atom too far below white tin, the metal (against the real difference in Mehl et al., arXiv:2010.07168). So a metal's formation energy can be about 0.1 eV too high for each Sn atom, as our fit to measured intermetallics also finds, with a wide scatter. That changes its energy above the hull only where elemental Sn is a competing phase."], "values": {"plasma_frequency_eV": 4.02, "rms_fermi_velocity_1e5_m_per_s": 5.94, "resistivity_times_mean_free_path_1e-16_ohm_m2": 19.2, "lowest_plasma_frequency_eV": 1.93, "highest_plasma_frequency_eV": 4.73, "resistivity_times_mean_free_path_along_best_axis_1e-16_ohm_m2": 14.2, "resistivity_times_mean_free_path_along_worst_axis_1e-16_ohm_m2": 67.3}, "structure": {"origin_choice": 2, "cell": {"a": 4.145, "c": 7.336}, "sites": [["Mg", "2c", 0.25, 0.25, 0.3209], ["Ta", "2a", 0.75, 0.25, 0], ["Sn", "2c", 0.25, 0.25, 0.7174]], "relaxed_in": "r²SCAN", "starting_structure": "a calculated one from the Alexandria database"}, "ground_state": {"method": "r²SCAN", "program": "dft", "energy_above_hull_meV_per_atom": 49, "magnetic_order": "none"}, "notes_on_the_results": {"notes": ["The plasma frequency is 4.73 eV in the ab plane and 1.93 along c, with a root mean square of 4.02. On their own k-mesh, these sums have 0.37 states per eV and atom at the Fermi level.", "The resistivity times λ is 14.2 × 10⁻¹⁶ Ω m² in the ab plane and 67.3 along c, with a harmonic mean of 19.2."]}, "run_times": {"this_property": ["r²SCAN single point with band energies, 2 runs (6 atoms, 384 k-points): 14 s (bands at 72 k-points) and 16 s (bands at 160 k-points) on 4 vCPUs (AMD EPYC).", "r²SCAN single point with band energies (6 atoms, 384 k-points, bands at 320 k-points): 9 s on 16 vCPUs (AMD EPYC).", "BoltzTraP2, band interpolation and Boltzmann transport, 2 runs (6 atoms, 4 bands): 4 s (160 irreducible k-points) and 5 s (72 irreducible k-points) on 4 vCPUs (AMD EPYC).", "Together these used 5.0 vCPU-minutes."]}}